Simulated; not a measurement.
{"formula": "PuPtHg", "space_group": "Cmcm", "property": "electric field gradients and quadrupole couplings", "method": {"name": "r²SCAN", "program": "dft", "known_error": "These runs use the DFT code's usual PAW data, as the ground state did."}, "notes": ["The gradients are for atoms at rest. Vzz is the tensor's principal value of largest size. A coupling is the size of eQVzz/h, for the isotope's tabulated quadrupole moment Q (Stone, IAEA, INDC(NDS)-0833, 2021).", "Spin–orbit coupling is left out, which can move the gradients at and beside Pu, Pt and Hg. In our tests it moved some heavy elements' by next to nothing, and Bi's in Bi₂Se₃ by over half.", "We haven't compared a gradient at Pt and Hg with measurement, so the known error doesn't cover it.", "The gradients are those of the magnetic state, whose order, uneven filling of the orbitals or slight distortion can give a site a gradient or an asymmetry that the structure's symmetry forbids. Where it makes a site's atoms differ, the largest is given. An NQR line leaves out the hyperfine field of that order, which would split it.", "The remaining notes are on the crystal's structure and ground state.", "A partly filled 5f shell has several states in r²SCAN, and a calculation can end in one that is up to 0.1 eV per atom above the lowest, with another gap and another ranking of the magnetic orders. In our tests, r²SCAN's volumes for metals with moments on plutonium ran from 6% too small to 10% too large.", "The ground state's moments on plutonium are the spins alone, without the orbital moments that spin–orbit coupling brings. The real moments on plutonium, and their order, may be quite different, and in many such metals they vanish.", "DFT can miss strong correlation in the 5f bands of plutonium, so the real states at the Fermi level may be quite different.", "r²SCAN can give a metal moments that are too large, or that the real one lacks, and can choose the wrong order."], "caution": "Some of these results are doubtful; see the notes after them.", "values": {"sites": {"Pu": {"Vzz_1e21_V_per_m2": null}, "Pt": {"Vzz_1e21_V_per_m2": 32.0, "asymmetry": 0.95}, "Hg": {"Vzz_1e21_V_per_m2": -24.7, "asymmetry": 0.17, "Vzz_axis": "along b (towards a neighbouring Pt)", "isotope": "201Hg", "quadrupole_coupling_size_MHz": 231, "highest_NQR_line_MHz": 116}}}, "structure": {"cell": {"a": 3.824, "b": 17.569, "c": 4.121}, "sites": [["Pu", "4c", 0, 0.0994, 0.25], ["Pt", "4c", 0, 0.4465, 0.25], ["Hg", "4c", 0, 0.288, 0.25]], "relaxed_in": "r²SCAN", "starting_structure": "a calculated one from the Alexandria database"}, "ground_state": {"method": "r²SCAN", "program": "dft", "energy_above_hull_meV_per_atom": 0, "magnetic_order": "antiferromagnetic"}, "notes_on_the_results": {"notes": ["In 10²¹ V/m², Vzz comes out as −16.9 (asymmetry 0.31) at Pu. That isn't given as a value, since the f shell may be partly filled, and this calculation can't be relied on for which of its orbitals are filled.", "The gradient at Pt is what is left of large parts that cancel.", "At Pt, a coarser mesh of k-points may change the gradient by up to a quarter, or by 0.04 × 10²¹ V/m² where it is small.", "Where the asymmetry is near 1, Vzz's sign and axis say little."]}, "run_times": {"this_property": ["r²SCAN single point with electric field gradients (12 atoms, 780 k-points, spin-polarised): 3.4 min on 16 vCPUs (Intel Xeon).", "r²SCAN single point with electric field gradients on a coarser k-mesh as a check (12 atoms, 378 k-points, spin-polarised): 3.2 min on 16 vCPUs (Intel Xeon).", "Together these used 1.8 vCPU-hours."]}}